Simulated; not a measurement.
{"formula": "SiO2", "space_group": "P4_12_12", "property": "phonon-limited carrier mobility", "of": {"carriers": "electrons"}, "method": {"name": "An attempt at the iterated Boltzmann equation with all phonons and electron–phonon matrix elements in PBEsol at the structure given, dipoles and quadrupoles included, on bands that our own script fitted to HSE06's, without spin–orbit coupling", "program": "ABINIT 10.8.3, and our DFT code for HSE06's bands", "known_error": "In our tests it found imaginary phonons in several crystals that exist at 300 K, among them halides of silver and thallium, and cubic perovskites."}, "notes": ["The remaining notes are on the crystal's structure and ground state.", "A real form can lie above another if it is made at high pressure or temperature. DFT can also misrank two forms, as r²SCAN puts rutile above anatase, and hcp Co above bcc.", "The gap in r²SCAN is typically 20 to 30% too narrow, by our tests."], "caution": "Some of these results are doubtful; see the notes after them.", "values": {"drift_mobility_300K_cm2_per_V_s": null}, "structure": {"cell": {"a": 4.984, "c": 6.926}, "sites": [["Si", "4a", 0.1982, 0.1982, 0], ["O", "8b", 0.1081, 0.7616, 0.4309]], "relaxed_in": "r²SCAN", "starting_structure": "a measured one from the Crystallography Open Database"}, "measured": ["The measured electronic permittivity is 2.2, along c (quoted by Donadio et al., arXiv:cond-mat/0308077, 2003).", "The measured electronic permittivity is 2.21, in the basal plane (quoted by Donadio et al., arXiv:cond-mat/0308077, 2003)."], "ground_state": {"method": "r²SCAN", "program": "our DFT code", "energy_above_hull_meV_per_atom": 7, "magnetic_order": "none"}, "notes_on_the_results": {"notes": ["No value is given, since the crystal has imaginary phonons in PBEsol at this structure, which wasn't relaxed in PBEsol. The crystal may distort, or be held by its atoms' own motion, or PBEsol may be wrong at this structure.", "The run's numbers follow all the same, and may be far off. Its mobility at 300 K came out at 120 cm²/(V s) as a mean over directions, with 110 in the basal plane and 120 along c. The imaginary phonons, which reach about 3.6i meV, are left out of the scattering. Real phonons near zero energy scatter too strongly, since nothing here stiffens them as the atoms' own motion would at 300 K.", "The electrons lie in one valley at Γ.", "Averaged over the electrons at 300 K, their conductivity mass is 0.54 mₑ as a mean over directions and their density-of-states mass 0.53 mₑ. The mobility and that conductivity mass imply that they lose their momentum every 35 fs.", "With PBEsol's gap widened by 1.81 eV to HSE06's, the electronic permittivity is 2.1 as a mean over directions. The highest phonon has 155 meV.", "With a third as many wavevectors for the carriers, the mobility is 8% higher.", "The remaining notes are on the crystal's structure and ground state.", "The crystal lies 7 meV per atom above another structure of this formula, a measured one (COD 9005017) in space group P3_221."]}, "run_times": {"this_property": ["ABINIT, PBEsol search for band valleys with its ground state (12 atoms): 8.6 min on 32 vCPUs (AMD EPYC).", "ABINIT, PBEsol DFPT electron–phonon coupling with its ground state and iterative Boltzmann mobilities, completed despite an imaginary phonon (12 atoms, 48-point q-mesh, k-meshes up to 38×38×28 near the band edge): 4.9 h on 60 vCPUs (Intel Xeon)."]}}